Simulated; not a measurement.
{"formula": "Sr3P", "space_group": "Pnma", "property": "electric field gradients and quadrupole couplings", "method": {"name": "r²SCAN+rVV10", "program": "dft", "known_error": "In our tests on 74 crystals, none a known magnet or with a U, 83 quadrupole couplings lay typically 10% from the measured ones, but small ones can be far off, and in four salts with nearly degenerate d orbitals Fe's Mössbauer splittings were mostly 1.6 to 3 times too large."}, "notes": ["The gradients are for atoms at rest. Vzz is the tensor's principal value of largest size. A coupling is the size of eQVzz/h, for the isotope's tabulated quadrupole moment Q (Stone, IAEA, INDC(NDS)-0833, 2021). A site's number counts its element's sites in the structure's order.", "The gradients are those of the magnetic state, whose order, uneven filling of the orbitals or slight distortion can give a site a gradient or an asymmetry that the structure's symmetry forbids. Where it makes a site's atoms differ, the largest is given. An NQR line leaves out the hyperfine field of that order, which would split it."], "caution": "Some of these results are doubtful; see the notes after them.", "values": {"sites": {"Sr1": {"Vzz_1e21_V_per_m2": -7.32, "asymmetry": 0.37, "Vzz_axis": "towards a neighbouring P", "isotope": "87Sr", "quadrupole_coupling_size_MHz": 54.0, "highest_NQR_line_MHz": 8.9}, "Sr2": {"Vzz_1e21_V_per_m2": -4.13, "asymmetry": 0.79, "Vzz_axis": "at 71° to its shortest bond (to P)", "isotope": "87Sr", "quadrupole_coupling_size_MHz": 30.5, "highest_NQR_line_MHz": 4.82}, "P": {"Vzz_1e21_V_per_m2": -2.59, "asymmetry": 0.08}}}, "structure": {"cell": {"a": 7.895, "b": 11.081, "c": 7.044}, "sites": [["Sr", "4c", 0.0473, 0.25, 0.1714], ["Sr", "8d", 0.1625, 0.0758, 0.6831], ["P", "4c", 0.3734, 0.25, 0.9251]], "relaxed_in": "r²SCAN+rVV10", "starting_structure": "a calculated one from the Alexandria database"}, "ground_state": {"method": "r²SCAN+rVV10", "program": "dft", "energy_above_hull_meV_per_atom": 81, "magnetic_order": "ferromagnetic", "kind_of_order_is_decided_in_this_method": false}, "notes_on_the_results": {"notes": ["At P, a coarser mesh of k-points may change the gradient by up to a quarter, or by 0.04 × 10²¹ V/m² where it is small.", "The remaining notes are on the crystal's structure and ground state.", "Another structure of this formula, one from Alexandria in space group R-3m, lies 6 meV per atom below the crystal.", "DFT often gives a metal weak moments that the real one lacks, so this one's may not be real.", "The ground state's bands, in r²SCAN+rVV10, touch or overlap only slightly, and that functional can close a real gap."]}, "run_times": {"this_property": ["r²SCAN+rVV10 single point with electric field gradients, 2 runs (16 atoms, spin-polarised): 54 s (320 k-points) and 85 s (150 k-points) on 16 vCPUs."]}}